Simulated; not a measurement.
{"formula": "Pd4InBi", "space_group": "C2/m", "property": "Bader charges", "method": {"name": "r²SCAN, with Bader's analysis of the density", "program": "our DFT code", "known_error": "In our tests on over 100 crystals, our DFT code's and VASP's mean charges of an element differed by 0.01 e in the median, and by about 0.3 e at most, in perchlorates, where our DFT code's match a calculation with all the electrons."}, "notes": ["A Bader charge is not an oxidation state: in a salt it's usually smaller, and in an alloy it also counts how the atoms share the space.", "Our own script averages the atoms' charges, and gives any maximum of the density on a bond between two like atoms of a non-metal or metalloid to those atoms.", "Electrons between the atoms, as in an electride, count as an atom's unless the density has a maximum there.", "The values leave out spin–orbit coupling."], "structure": {"cell": {"a": 9.339, "b": 3.541, "c": 6.956, "beta": 112.68}, "sites": [["Pd", "4i", 0.3252, 0, 0.6857], ["Pd", "4i", 0.3418, 0, 0.1502], ["In", "2a", 0, 0, 0], ["Bi", "2c", 0, 0, 0.5]], "relaxed_in": "r²SCAN", "starting_structure": "a calculated one from the Alexandria database"}, "values": {"mean_charges_e": {"Pd": -0.32, "In": 0.77, "Bi": 0.5}, "mean_basin_volumes_Å3": {"Pd": 17.5, "In": 15.3, "Bi": 20.7}}, "ground_state": {"method": "r²SCAN", "program": "our DFT code", "energy_above_hull_meV_per_atom": 87, "magnetic_order": "none"}, "run_times": {"this_property": ["Our DFT code, r²SCAN single point with Bader charges (6 atoms, 864 k-points): 32 s on 4 vCPUs (AMD EPYC)."]}}